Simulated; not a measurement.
{"formula": "RbCo2O4", "space_group": "Pmmn", "property": "relaxed structure and formation energy", "method": {"name": "r²SCAN+U (U = 2.3 eV on Co)", "program": "dft", "known_error": "On oxides and halides with a U in our tests, it missed measured formation enthalpies by 0.03 eV per atom and volumes by 1% on average. Its competing phases and elements may have used any of our builds. Put on one zero, their energies agreed within 0.13 meV per atom in nine of ten, but about one magnetic run in fifty ended in another state."}, "notes": ["A learned potential took the relaxation's first steps, and DFT finished it. No distortion of lower symmetry was looked for, except any that an order of spins or orbitals brings, so the crystal may be unstable against one.", "The hull is built from a list of measured and predicted phases of these elements, in the same method. Most of those were relaxed by a learned potential and then loosely by DFT, which in a few left the potential's cell as it was.", "The energies of the metals with a U, and of O₂, F₂ and Cl₂, each have a shift that is fitted to measured formation enthalpies.", "A label such as Rb1 counts that element's sites, in the structure's order.", "The formation energy is relative to bcc Rb, Co's fitted energy and O₂'s fitted energy.", "Our list of phases has no other structure of this formula, so none was compared.", "Its gap is called direct or indirect in the zone of the magnetic cell, which is twice as large as the crystal's primitive cell and folds its bands.", "In our tests on oxides, the gap in r²SCAN with a U missed measured ones by 0.5 eV on average, and was about as often too wide as too narrow.", "r²SCAN+U can choose the wrong magnetic order, or give one to a crystal that really has none."], "caution": "Some of these results are doubtful; see the notes after them.", "values": {"formation_energy_eV_per_atom": -1.323, "energy_above_hull_meV_per_atom": 0, "band_gap_eV": 1.37, "gap_is_direct": true, "least_direct_gap_eV": 1.37, "density_g_per_cm3": 4.89, "volume_Å3_per_atom": 12.96, "magnetic_order": "antiferromagnetic", "kind_of_order_is_decided_in_this_method": true, "net_moment_μB_per_formula_unit": 0.0, "dimensions_of_bonding": 3, "is_polar": false, "nearest_neighbours_Å": {"Co–O": 1.87, "Rb–O": 2.73}, "neighbours": {"Rb1 and Rb2": "6 O at 2.73 to 2.90 Å", "Co1 and Co2": "6 O at 1.87 to 1.91 Å [CoO₆ octahedron, angles 83 to 97°]", "O1 and O2": "3 Co at 1.88 to 1.91 Å and 1 Rb at 2.73 to 2.74 Å", "O3": "3 Co (1 at 1.87 and 2 at 1.91 Å) and 2 Rb at 2.87 and 2.90 Å"}, "shortest_distances_of_other_pairs_Å": {"Co–Co": 2.82, "Rb–Co": 3.29, "Rb–Rb": 3.47}, "lowest_mixture_of_other_formulas": [{"formula": "Rb3Co5O10", "space_group": "P1", "share_of_atoms": 0.643, "formation_energy_eV_per_atom": -1.337, "structure_is_from": "our own calculations"}, {"formula": "RbCo3O6", "space_group": "C2", "share_of_atoms": 0.357, "formation_energy_eV_per_atom": -1.233, "structure_is_by_analogy": true}], "energy_above_that_mixture_meV_per_atom": -23}, "structure": {"origin_choice": 2, "cell": {"a": 5.675, "b": 13.084, "c": 4.887}, "sites": [["Rb", "2a", 0.25, 0.25, 0.1353], ["Rb", "2b", 0.25, 0.75, 0.4564], ["Co", "4c", 0, 0, 0], ["Co", "4e", 0.25, 0.0008, 0.4998], ["O", "4e", 0.25, 0.0736, 0.8344], ["O", "4e", 0.25, 0.5725, 0.1611], ["O", "8g", 0.001, 0.5739, 0.6715]], "relaxed_in": "r²SCAN+U (U = 2.3 eV on Co)", "before_relaxation": {"source": "a guess, made by putting other elements into another crystal's structure, and relaxing or resizing it with learned potentials", "space_group": "Pmmn", "origin_choice": 2, "cell": {"a": 5.612, "b": 13.198, "c": 4.863}, "sites": [["Rb", "2a", 0.25, 0.25, 0.1316], ["Rb", "2b", 0.25, 0.75, 0.4372], ["Co", "4c", 0, 0, 0], ["Co", "4e", 0.25, 0.001, 0.4995], ["O", "4e", 0.25, 0.0734, 0.8309], ["O", "4e", 0.25, 0.5718, 0.164], ["O", "8g", 0.0008, 0.5731, 0.6665]]}}, "notes_on_the_results": {"notes": ["Through its 6 O, each Co shares edges with 6 Co. That count leaves out Rb.", "The relaxed crystal is itself among the listed phases, one built by analogy with a form of NaCo₂O₄.", "Occupations of the d shells' natural orbitals, out of 1 for each spin, with U = 2.3 eV on Co: Co1, majority 1.00 × 3, 0.56, 0.55 and minority 0.99 × 2, 0.42, 0.40, 0.17; Co2, 0.99 × 2, 0.98, 0.34, 0.33 in both spins.", "The electrons with a U may settle in several states, and this is the lowest that a search found in this cell."]}, "run_times": {"relaxation_and_ground_state": ["The learned potential PET-OMat, first guess at the structure, which DFT may not use (28 atoms): 8 s on 4 vCPUs (AMD EPYC).", "r²SCAN+U single point, 14 runs (28 atoms): from 19 s (18 k-points, light settings) to 3.0 min (24 k-points, spin-polarised) on 4 vCPUs (Intel Xeon), summing to 19 min.", "r²SCAN+U single point, 28 runs (spin-polarised): from 9 s (28 atoms, 18 k-points, light settings) to 88 s (56 atoms, 12 k-points, light settings) on 16 vCPUs, summing to 17 min.", "r²SCAN+U search for the lowest filling of the orbitals, 3 runs (spin-polarised, light settings): from 2.9 min (56 atoms, 4 k-points) to 45 min (28 atoms, 8 k-points) on 4 vCPUs (Intel Xeon), summing to 89 min.", "r²SCAN+U single point (28 atoms, 24 k-points, spin-polarised): 7.8 min on 4 vCPUs (Intel Xeon).", "r²SCAN+U relaxation, 2 runs (spin-polarised): 29 s (28 atoms, 24 k-points, 6 steps) and 63 s (56 atoms, 16 k-points, 4 steps) on 16 vCPUs (Intel Xeon).", "r²SCAN+U single point with band energies, 2 runs (56 atoms, 60 k-points, spin-polarised): 66 s (bands at 4 k-points) and 1.9 min (bands at 54 k-points) on 16 vCPUs (Intel Xeon).", "Together these used 13 vCPU-hours."]}}